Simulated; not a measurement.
{"subject": "Diffusion of one Nb adatom on bare tetragonal W₂N(001), of the β-Mo₂N type", "series": ["Adatoms on bare tetragonal W₂N(001), of the β-Mo₂N type, in which the adatom changes", "Nb adatoms on bare faces of compounds and semiconductors, in which the substrate changes"], "substrate": "The cell has W₆₄N₃₂ and one adatom, in 12.10 × 12.10 Å at 90°, and is 21.8 Å high. The slab was cut from the bulk crystal, with 4 atomic layers. The lowest 2 are held at the bulk's places. The best arrangements from annealing with the learned potential PET-MAD-S were at most 0.01 eV lower in DFT. Its lattice constants are r²SCAN+rVV10's. This ordered crystal is a model of the cubic phase, whose N atoms are disordered. So a structure in which the slab's atoms have moved far can count some of that gain as binding. The clean slab was relaxed in each semilocal method, also from one random shake, which found nothing lower by over 0.02 eV.", "method": {"rev-vdW-DF2": "Plane-wave PAW in the DFT code, with a cutoff of 510 eV (the middle of a smooth one), 3 × 3 k-points centred on Γ, Gaussian smearing of 0.15 eV extrapolated to zero, and a dipole correction. Sites and saddles were run without spin, unless a test of each found a lower magnetic state. Each site and saddle is converged to 0.03 eV/Å on DFT's own forces, and each saddle's DFT curvature along its path is negative or nearly zero, unless a doubt says otherwise. Forces had an SCF tolerance of 1e-6 eV an atom, which is looser than the default. Each energy had the default, and the program's search for lower electronic states. In a magnetic slab that search keeps the order of the slab's moments.", "r²SCAN+rVV10": "Converged in the same way in the same cell, with a cutoff of 510 eV. It had a search of its own, from rev-vdW-DF2's paths.", "RPBE": "Converged in the same way in the same cell, with a cutoff of 510 eV. rev-vdW-DF2's points didn't give its barriers, so it had a search of its own, from those paths.", "search": "The learned potential PET-MAD-S v1.6.0 and then PET-OMat-S v1.0.0, corrected to this case's 178 rev-vdW-DF2 points, proposed the structures. From 9 unlike places it found 36 sites and traced 73 paths between sites. Exchange with the surface's atoms isn't covered. Every energy here is DFT's, but which sites a saddle joins, and the stability of each point in other directions, rest on that corrected potential.", "left_out": "The energies have no zero-point or thermal part, and no spin–orbit coupling. The cell is neutral, and the surface has no defects but those named."}, "known_errors": ["Against 87 measured barriers on flat faces, mostly of metals, r²SCAN+rVV10's median error is 26% (0.08 eV), more often too high than too low, which misses our mark of 20%. Between cases that share an adatom or a substrate and differ by over 0.1 eV, it has the right order in 169 of 186 pairs, with a mean error of 47% of the mean difference. The measurements have errors too, and those of different laboratories sometimes differ severalfold. Only 9 of them aren't on metals (Ge(001), Si(001), TiO2(110), graphene), and there the median error is 31% (0.09 eV), or 26% in PBEsol.", "Against 26 measured adsorption energies of metal atoms, nearly all on metals, r²SCAN+rVV10's median error is 26% (0.53 eV; always guessing the measured median gives 15%), and it binds too strongly in 21. That misses our mark of 10%.", "A harder search from other starts, begun on another potential, was made for 19 random cases of this sort (4 slower ones, on the less symmetric faces above all, had not ended, and may do worse). It changed 1 of 18 barriers by over 0.03 eV (+0.12 eV), and 3 more had a value in only one of the searches. Rearranged structures are only met by chance, and it met one over 0.1 eV below the usual search's lowest in 4 of those cases. In one its lowest site was 0.1 eV (3%) lower.", "Thicker or wider slabs of this sort weren't tried with an adatom."], "meanings": "An adsorption energy is from the clean slab and the free atom, and is negative where the atom binds. A barrier for hopping is the highest saddle on the lowest route that was found from the adatom's lowest site to a copy of it, less that site's energy. A structure counts as rearranged, and not as a site, if an atom of the slab has left its place, or if the adatom lies over 2 Å below where it would touch the slab from above (by covalent radii).", "doubts": ["Some of these results are doubtful; see the notes after them."], "energies_eV": {"adsorption energy in the rearranged structure": {"rev-vdW-DF2": -7.357}}, "not_found": ["r²SCAN+rVV10 has no barrier for hopping in the easiest direction, as its search ended with no route whose site and highest saddle it had both matched to converged ones.", "RPBE has no barrier for hopping in the easiest direction, as its search ended with no route whose site and highest saddle it had both matched to converged ones.", "The barrier for hopping in the easiest direction isn't given in rev-vdW-DF2, as its search traced no route from its lowest known site. ", "The adsorption energy isn't given in RPBE, as much of the top layer has rearranged at that site, which the clean slab lacks.", "The adsorption energy isn't given in rev-vdW-DF2 and r²SCAN+rVV10, as a site from another search is lower."], "sites_and_saddles_in_rev-vdW-DF2": {"lowest site": {"nearest_neighbours_A": "2 W at 2.62, 2 W at 2.69", "height_over_the_clean_slab's_outermost_atom_A": 1.39, "most_displaced_atom_of_the_slab": "N, by 0.11 Å", "adatom's_Bader_charge_e": 0.36, "adatom's_Hirshfeld_moment_muB": 0.0, "change_in_the_work_function_eV": -0.32, "atoms_around_the_adatom_A": "Nb 0.00 0.00 0.00; W -1.46 1.46 -1.61; W 1.46 -1.46 -1.61; W -1.49 -1.49 -1.68; W 1.49 1.49 -1.68; W 0.00 0.00 -3.42; N -3.11 0.01 -1.47; N 0.01 -3.11 -1.47; N 3.11 -0.01 -1.47; N -0.01 3.11 -1.47"}, "saddle of the hop, whose barrier isn't given": {"nearest_neighbours_A": "1 W at 2.42, 1 N at 2.43, 1 W at 2.53", "height_over_the_clean_slab's_outermost_atom_A": 1.6, "most_displaced_atom_of_the_slab": "W, by 0.15 Å", "adatom's_Bader_charge_e": 0.46, "adatom's_Hirshfeld_moment_muB": 0.0, "change_in_the_work_function_eV": -0.3, "adatom's_rough_share_of_the_motion_along_the_path": 0.95, "atoms_around_the_adatom_A": "Nb 0.00 0.00 0.00; W 0.22 1.37 -1.98; N 1.80 -0.19 -1.62; W 0.13 -1.75 -1.83; W -2.67 1.24 -1.83; N -1.29 2.93 -1.73; W -2.74 -1.64 -1.91; N -1.30 -3.27 -1.62; W -1.30 -0.25 -3.66; W 3.31 1.41 -1.85; W 3.27 -1.68 -1.94"}, "other site 1": {"nearest_neighbours_A": "1 N at 2.01, 2 W at 2.79, 2 W at 2.82", "height_over_the_clean_slab's_outermost_atom_A": 1.54, "most_displaced_atom_of_the_slab": "N, by 0.47 Å", "adatom's_Bader_charge_e": 0.52, "adatom's_Hirshfeld_moment_muB": 0.0, "change_in_the_work_function_eV": -0.41, "atoms_around_the_adatom_A": "Nb 0.00 0.00 0.00; N 0.00 0.00 -2.01; W -1.49 1.49 -1.83; W 1.49 -1.49 -1.83; W -1.57 -1.58 -1.73; W 1.58 1.57 -1.73; W 0.00 0.00 -4.00"}, "other site 2": {"nearest_neighbours_A": "1 W at 2.57, 1 W at 2.58, 1 W at 2.67, 1 W at 2.69", "height_over_the_clean_slab's_outermost_atom_A": 1.22, "most_displaced_atom_of_the_slab": "N, by 1.25 Å, with its neighbours 1 W at 1.94, 1 W at 2.01, 1 W at 2.03 Å", "adatom's_Bader_charge_e": 0.32, "adatom's_Hirshfeld_moment_muB": 0.0, "change_in_the_work_function_eV": -0.21, "atoms_around_the_adatom_A": "Nb 0.00 0.00 0.00; W 1.35 -1.65 -1.44; W -0.83 2.06 -1.31; W -1.65 -1.47 -1.51; W 1.70 1.33 -1.60; W -0.09 -0.12 -3.18; N 0.00 -3.20 -1.22; N 3.15 -0.15 -1.38; N -3.21 -0.15 -1.41; N -0.40 3.79 -0.36; N -1.52 1.46 -3.31; N 1.52 -1.56 -3.53"}, "other site 3": {"nearest_neighbours_A": "2 W at 2.59, 2 W at 2.62", "height_over_the_clean_slab's_outermost_atom_A": 1.2, "most_displaced_atom_of_the_slab": "N, by 1.08 Å, with its neighbours 1 W at 1.96, 1 W at 2.01, 1 W at 2.06 Å", "adatom's_Bader_charge_e": 0.32, "adatom's_Hirshfeld_moment_muB": 0.0, "change_in_the_work_function_eV": -0.03, "atoms_around_the_adatom_A": "Nb 0.00 0.00 0.00; W -0.95 1.94 -1.43; W 0.95 -1.94 -1.43; W 2.06 0.96 -1.30; W -2.07 -0.96 -1.30; W 0.00 0.00 -3.21; N -0.41 3.60 -0.42; N 0.41 -3.60 -0.42; N 3.68 0.20 -0.37; N -3.68 -0.21 -0.37; N 1.49 -1.55 -3.48; N -1.49 1.55 -3.48"}, "rearranged structure": {"nearest_neighbours_A": "1 N at 1.96, 1 W at 2.53, 1 W at 2.63, 1 W at 2.98", "height_over_the_clean_slab's_outermost_atom_A": 1.42, "most_displaced_atom_of_the_slab": "N, by 1.80 Å, with its neighbours 1 Nb at 1.96, 2 W at 2.00 Å", "adatom's_Bader_charge_e": 0.71, "adatom's_Hirshfeld_moment_muB": 0.0, "change_in_the_work_function_eV": -0.24, "atoms_around_the_adatom_A": "Nb 0.00 0.00 0.00; N -1.93 0.11 -0.32; W 1.04 -1.45 -1.79; W 1.14 1.71 -1.64; W -2.08 -1.42 -1.60; W -2.04 1.52 -1.73; W -0.55 0.09 -3.52; N 0.97 1.57 -3.70; N 2.55 -2.98 -1.46"}}, "in_the_other_searches": {"RPBE": {"lowest site": {"nearest_neighbours_A": "1 W at 2.60, 1 W at 2.66, 2 W at 2.68, 1 W at 3.10", "size_of_the_adatom's_moment_muB": 0.0}}}, "clean_surface": {"work_function_eV": {"rev-vdW-DF2": 4.22, "r²SCAN+rVV10": 3.87, "RPBE": 3.7}, "top_layer's_d_band_centre_from_the_Fermi_level_eV": {"rev-vdW-DF2": {"W": -0.22}}, "largest_Hirshfeld_moment_of_an_atom_muB": {"rev-vdW-DF2": 0.0, "r²SCAN+rVV10": 0.42, "RPBE": 0.0}}, "free_atom": {"moment_muB": {"rev-vdW-DF2": 5.0, "r²SCAN+rVV10": 5.0, "RPBE": 5.0}, "has_fractional_occupations_in": ["rev-vdW-DF2"]}, "notes_on_the_results": {"doubts": ["The search in r²SCAN+rVV10 and RPBE stopped at its limit of paths or time, with rival routes untraced, so a barrier may be too high.", "rev-vdW-DF2 converged on a lower minimum than the one given, which the search's last paths don't include, so it may have missed a lower site.", "The search met a structure in which the atom has gone beneath the surface, or displaced or reacted with its atoms, and which is 1.26 eV lower in rev-vdW-DF2 and 1.39 eV lower in r²SCAN+rVV10. So any barriers are those of a metastable adatom, and the barrier to that structure, which wasn't calculated, may be lower.", "In rev-vdW-DF2 a path between sites that is lower than the hop leads down into a rearranged structure, on the corrected potential. It wasn't counted as a hop, so the atom may well sink or react before it hops, and no rates are given.", "For the lowest site, the program warned in r²SCAN+rVV10 that it couldn't confirm the electronic state as the lowest.", "The clean slab is magnetic in r²SCAN+rVV10 (up to 0.42 μB on an atom), but not in rev-vdW-DF2 and RPBE. That magnetism may be an error of the functional, which its values then carry."]}, "run_times": ["r²SCAN+rVV10 relaxation of a clean slab (96 atoms): 4,241 s on 16 vCPUs (AMD EPYC).", "rev-vdW-DF2 relaxation of a clean slab, 2 runs (96 atoms): 83 to 609 s each on 16 vCPUs (AMD EPYC).", "search for sites and paths on the learned potential PET-MAD-S v1.6.0 (97 atoms): 7,327 s on 8 vCPUs (AMD EPYC).", "rev-vdW-DF2 single points that steer the search in the DFT code, 20 runs (97 atoms): 83 to 890 s each on 16 vCPUs (AMD EPYC, AMD EPYC 9755, Intel Xeon).", "search for sites and paths on the learned potential PET-OMat-S v1.0.0, corrected to the DFT points so far, 15 runs (97 atoms): 902 to 23,241 s each on 16 vCPUs (AMD EPYC, Intel Xeon).", "search for sites and paths on the learned potential PET-OMat-S v1.0.0, corrected to the DFT points so far, 2 runs (97 atoms): 1,724 to 5,928 s each on 8 vCPUs (AMD EPYC).", "rev-vdW-DF2 points that settle a minimum, and its search for lower states, in the DFT code, 3 runs (97 atoms): 552 to 1,289 s each on 16 vCPUs (AMD EPYC, Intel Xeon).", "rev-vdW-DF2 points that settle a saddle, and its search for lower states, in the DFT code, 3 runs (97 atoms): 658 to 2,187 s each on 16 vCPUs (AMD EPYC, Intel Xeon).", "rev-vdW-DF2 single points that steer the search in the DFT code, 9 runs (97 atoms): 16 to 30 s each on one H100.", "rev-vdW-DF2 points that settle a saddle, and its search for lower states, in the DFT code, 6 runs (97 atoms): 59 to 149 s each on one H100.", "rev-vdW-DF2 points that settle a minimum, and its search for lower states, in the DFT code, 7 runs (97 atoms): 46 to 115 s each on one H100.", "rev-vdW-DF2 single point of a clean slab, with the search for lower states, in the DFT code (96 atoms): 494 s on 16 vCPUs (AMD EPYC).", "rev-vdW-DF2 states of a free atom in the DFT code (1 atoms): 48 s on 8 vCPUs (AMD EPYC).", "rev-vdW-DF2 single points for the adatom's vibrations in the DFT code, 2 runs (97 atoms): 29 to 34 s each on one H100.", "r²SCAN+rVV10 single point of a clean slab, with the search for lower states, in the DFT code (96 atoms): 2,862 s on 16 vCPUs (AMD EPYC).", "r²SCAN+rVV10 states of a free atom in the DFT code (1 atoms): 89 s on 8 vCPUs (AMD EPYC).", "r²SCAN+rVV10 points that settle a minimum, and its search for lower states, in the DFT code, 7 runs (97 atoms): 86 to 308 s each on one H100.", "r²SCAN+rVV10 points that settle a saddle, and its search for lower states, in the DFT code, 13 runs (97 atoms): 152 to 668 s each on one H100.", "r²SCAN+rVV10 single points that steer the search in the DFT code, 43 runs (97 atoms): 49 to 258 s each on one H100.", "RPBE relaxation of a clean slab, 2 runs (96 atoms): 103 to 472 s each on 16 vCPUs (AMD EPYC).", "RPBE single point of a clean slab, with the search for lower states, in the DFT code (96 atoms): 574 s on 16 vCPUs (AMD EPYC).", "RPBE states of a free atom in the DFT code (1 atoms): 28 s on 8 vCPUs (AMD EPYC).", "RPBE points that settle a minimum, and its search for lower states, in the DFT code, 9 runs (97 atoms): 40 to 85 s each on one H100.", "RPBE points that settle a saddle, and its search for lower states, in the DFT code, 12 runs (97 atoms): 59 to 109 s each on one H100.", "RPBE single points that steer the search in the DFT code, 10 runs (97 atoms): 14 to 27 s each on one H100."]}